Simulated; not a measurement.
{"formula": "Cu2In2O5", "space_group": "P2/c", "property": "electric field gradients and quadrupole couplings", "method": {"name": "r²SCAN+U (U = 3 eV on Cu)", "program": "dft", "known_error": "In our tests on 74 crystals, none a known magnet or with a U, 83 quadrupole couplings lay typically 10% from the measured ones, but small ones can be far off, and in four salts with nearly degenerate d orbitals Fe's Mössbauer splittings were mostly 1.6 to 3 times too large."}, "notes": ["The gradients are for atoms at rest. Vzz is the tensor's principal value of largest size. A coupling is the size of eQVzz/h, for the isotope's tabulated quadrupole moment Q (Stone, IAEA, INDC(NDS)-0833, 2021). A site's number counts its element's sites in the structure's order.", "Spin–orbit coupling is left out, which can move the gradients at and beside In. In our tests it moved some heavy elements' by next to nothing, and Bi's in Bi₂Se₃ by over half.", "The gradients are those of the magnetic state, whose order, uneven filling of the orbitals or slight distortion can give a site a gradient or an asymmetry that the structure's symmetry forbids. Where it makes a site's atoms differ, the largest is given. An NQR line leaves out the hyperfine field of that order, which would split it.", "The remaining notes are on the crystal's structure and ground state.", "In our tests on ten oxides and oxychlorides of divalent Cu, the gap in r²SCAN with a U missed measured ones by 0.4 eV on average, and was from 1.0 too narrow to 0.4 too wide.", "r²SCAN+U can choose the wrong magnetic order, or give one to a crystal that really has none."], "caution": "The crystal's structure or ground state is in some doubt; see the notes after the results.", "structure": {"cell": {"a": 13.394, "b": 3.294, "c": 10.575, "beta": 113.22}, "sites": [["Cu", "4g", 0.0527, 0.0923, 0.4104], ["Cu", "4g", 0.4471, 0.4137, 0.3576], ["In", "4g", 0.1651, 0.4585, 0.7458], ["In", "4g", 0.3353, 0.0355, 0.5808], ["O", "2e", 0, 0.451, 0.25], ["O", "2f", 0.5, 0.0562, 0.25], ["O", "4g", 0.0975, 0.0397, 0.1027], ["O", "4g", 0.1938, 0.0414, 0.3939], ["O", "4g", 0.3063, 0.4771, 0.2003], ["O", "4g", 0.4025, 0.4578, 0.0051]], "relaxed_in": "r²SCAN+U (U = 3 eV on Cu)", "starting_structure": "a calculated one from the Alexandria database"}, "values": {"sites": {"Cu1": {"Vzz_1e21_V_per_m2": -9.88, "asymmetry": 0.32, "Vzz_axis": "at 75° to its shortest bond (to O)", "isotope": "63Cu", "quadrupole_coupling_size_MHz": 52.6, "highest_NQR_line_MHz": 26.7}, "Cu2": {"Vzz_1e21_V_per_m2": -9.88, "asymmetry": 0.32, "Vzz_axis": "at 75° to its shortest bond (to O)", "isotope": "63Cu", "quadrupole_coupling_size_MHz": 52.6, "highest_NQR_line_MHz": 26.7}, "In1": {"Vzz_1e21_V_per_m2": 5.16, "asymmetry": 0.43, "isotope": "115In", "quadrupole_coupling_size_MHz": 96.3, "highest_NQR_line_MHz": 15.8}, "In2": {"Vzz_1e21_V_per_m2": 5.96, "asymmetry": 0.35, "isotope": "115In", "quadrupole_coupling_size_MHz": 111, "highest_NQR_line_MHz": 18.4}, "O1": {"Vzz_1e21_V_per_m2": 1.31, "asymmetry": 0.09, "isotope": "17O", "quadrupole_coupling_size_MHz": 0.809, "highest_NQR_line_MHz": 0.242}, "O2": {"Vzz_1e21_V_per_m2": 1.37, "asymmetry": 0.04, "isotope": "17O", "quadrupole_coupling_size_MHz": 0.846, "highest_NQR_line_MHz": 0.254}, "O3": {"Vzz_1e21_V_per_m2": -2.28, "asymmetry": 0.79, "isotope": "17O", "quadrupole_coupling_size_MHz": 1.41, "highest_NQR_line_MHz": 0.387}, "O4": {"Vzz_1e21_V_per_m2": -1.53, "asymmetry": 0.61, "isotope": "17O", "quadrupole_coupling_size_MHz": 0.945, "highest_NQR_line_MHz": 0.267}, "O5": {"Vzz_1e21_V_per_m2": -2.0, "asymmetry": 0.34, "isotope": "17O", "quadrupole_coupling_size_MHz": 1.24, "highest_NQR_line_MHz": 0.363}, "O6": {"Vzz_1e21_V_per_m2": 2.04, "asymmetry": 0.76, "isotope": "17O", "quadrupole_coupling_size_MHz": 1.26, "highest_NQR_line_MHz": 0.348}}}, "ground_state": {"method": "r²SCAN+U", "program": "dft", "energy_above_hull_meV_per_atom": 10, "magnetic_order": "ferrimagnetic"}, "notes_on_the_results": {"notes": ["By Löwdin's projections, Cu1's d orbitals hold 9.31 electrons, and dxy + dx²−y² − (dxz + dyz)/2 − dz² is −0.60, with z along the axis of Vzz; Cu2's d orbitals hold 9.31 electrons, and dxy + dx²−y² − (dxz + dyz)/2 − dz² is −0.60, with z along the axis of Vzz. These counts move charge from anions to cations, so they compare only between sites with like neighbours, and to about 0.03 electron. A positive imbalance makes Vzz more positive, but uneven p orbitals, which aren't counted, often outweigh it.", "The remaining notes are on the crystal's structure and ground state.", "Its opposed Cu moments are equal, as in an antiferromagnet, and it counts as ferrimagnetic only because no symmetry relates their sites.", "The electrons with a U may settle in several states, and this is the lowest that a search found in this cell."]}, "run_times": {"this_property": ["r²SCAN+U single point with electric field gradients (36 atoms, 96 k-points, spin-polarised): 81 s on 16 vCPUs (AMD EPYC).", "r²SCAN+U single point (36 atoms, 96 k-points, spin-polarised): 76 s on 16 vCPUs (AMD EPYC).", "Together these used 42 vCPU-minutes."]}}